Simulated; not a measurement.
{"formula": "BaMg5As4", "space_group": "P-3m1", "property": "point defect", "of": {"defect": "C on As's site", "site": ["As", "2d", "1/3", "2/3", 0.3931]}, "method": {"name": "r²SCAN supercell at one k-point, searched from several starting structures in PBEsol, corrected for its size, and set against HSE06's band edges", "program": "VASP 6.6.1, with our DFT code for the band edges and the permittivity, and pydefect 0.10.1 for the correction", "known_error": "Twenty-four acceptors' levels were 0.26 eV from measured ones on average, and mostly too deep; formation energies were 0.5 eV off for Schottky and Frenkel pairs, nearly all in halides, and a like calculation of neutral oxygen vacancies was 0.8 eV off."}, "notes": ["Only the nearest neighbours are listed, so longer bonds may be left out.", "The remaining notes are on the crystal's structure and ground state.", "The gap in r²SCAN is typically 20 to 30% too narrow, by our tests."], "caution": "Some of these results are doubtful; see the notes after them.", "values": {"host_band_gap_eV": 1.38, "stable_charges": [0, -1], "transition_levels": [{"charges": "0/-1", "above_valence_band_eV": 0.01, "below_conduction_band_eV": 1.37, "kind": "shallow acceptor"}], "formation_energy_with_fermi_level_at_valence_band_top_eV": {"+1": 3.15, "0": 2.52, "-1": 2.53}, "formation_energy_with_fermi_level_in_mid_gap_eV": 1.84, "growth_for_these_energies": {"favours_the_defect": "most", "chemical_potentials_from_elements_at_0_K_eV": {"C": 0.0, "As": -1.98}, "in_equilibrium_with": ["the phases into which the crystal would decompose, in its place", "elemental C", "elemental Mg", "solid Mg₃As₂ from the Materials Project"]}}, "structure": {"cell": {"a": 4.373, "c": 14.499}, "sites": [["Ba", "1a", 0, 0, 0], ["Mg", "1b", 0, 0, 0.5], ["Mg", "2d", "1/3", "2/3", 0.2051], ["Mg", "2d", "1/3", "2/3", 0.6627], ["As", "2d", "1/3", "2/3", 0.3931], ["As", "2d", "1/3", "2/3", 0.8507]], "relaxed_in": "r²SCAN", "starting_structure": "a calculated one, made by putting other elements into a structure from the Materials Project or the Crystallography Open Database and relaxing it with the learned potential PET-OMat"}, "ground_state": {"method": "r²SCAN", "program": "our DFT code", "energy_above_hull_meV_per_atom": 27, "magnetic_order": "none"}, "notes_on_the_results": {"notes": ["Charges from +3 to −1 were calculated, in a supercell of 70 atoms whose images lie 11.6 Å apart. There, at one mean-value k-point, away from Γ, VASP relaxed 17 defect structures with PBEsol, and then, with r²SCAN, the best at each charge that the defect held. A relaxation stops, often at its first step in the second functional, once it is predicted to gain under 4 meV more in the first or 8 meV in the second, and that gain is counted. One that runs out of steps may have up to 50 meV left. The size correction (after Kumagai and Oba) uses a static permittivity of 19.5 to 19.7 by axis. Of two sites it is on the one that is lowest at a charge of −1, by 0.49 eV in PBEsol. Its other charges were started only there, and on another site its levels may differ.", "Aligned by the mean electrostatic potential, HSE06's valence-band top lies 0.22 eV below r²SCAN's, and its conduction-band bottom 0.05 eV above r²SCAN's, whose gap is 1.12 eV with the supercell's settings. Unless it is said below, a deep level stays put while those edges move, so its depth changes by that edge's shift.", "The level (0/−1) is shallow: no deeper state of its hole was found by a search that began in PBEsol, and a hydrogen-like model with a calculated band mass of 0.32 free-electron masses binds it by roughly 0.011 eV.", "At a charge of −1, it has 7 Mg at 2.34 to 2.48 Å, where As had 7 Mg at 2.65 to 2.96 Å.", "At a charge of +1 it or the atoms near it can rearrange, but the best such structure that was found misses being stable by 0.63 eV where it comes nearest: it has 1 As at 2.11 Å and 4 Mg at 2.18 to 2.23 Å, where As had 7 Mg at 2.65 to 2.96 Å (of which 4 Mg are now 4.10 to 4.62 Å away), and lies 2.0 Å off the site.", "These energies put the crystal 27 meV per atom above its competing phases of other formulas, which is within the functional's error, so it is taken as level with them, which narrows the chemical potentials' range or fixes them.", "These numbers aren't settled, and are only for information. With the Fermi level at the valence-band top, the formation energy came out at 3.29 eV at a charge of +3.", "With the Fermi level at the valence-band top, the formation energy is 2.97 eV at a charge of +2. By these runs that charge is never stable, and in a larger cell the defect may not keep it."]}, "run_times": {"this_property": ["Our DFT code, r²SCAN single point (10 atoms, 54 k-points): 6 s on 4 vCPUs (AMD EPYC).", "Our DFT code, HSE06 single point with band energies (10 atoms, 72 k-points, bands at 1 k-point): 47 s on 16 vCPUs (AMD EPYC).", "Our DFT code, r²SCAN single point with band energies (10 atoms, 98 k-points, bands at 4 k-points): 7 s on 4 vCPUs (AMD EPYC).", "Our DFT code, r²SCAN DFPT Γ-point phonons, permittivity and Born charges with their ground state (10 atoms, 72 k-points, 300-point k-mesh for the density and further k-points of its own for the field's response): 47 s on 16 vCPUs (AMD EPYC).", "pydefect, finite-size charge corrections, 19 runs: 2 to 3 s each on 4 vCPUs (Intel Xeon), summing to 39 s.", "Its runs, timed or not, include those on the perfect crystal, and any on an element, but not those behind its hull of competing phases."]}}